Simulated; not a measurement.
{"material": "perovskite BaZrO₃ with 1 La for Ba and 1 K for Ba in 8 formula units, in the lowest arrangement found, stress-free", "wanted": "its permittivity, soft modes and gap, as a capacitor's dielectric", "series": ["perovskite BaMO₃ with 1 La for Ba and 1 K for Ba in 8 formula units, in the lowest arrangement found, stress-free: M changes", "perovskite BaZrO₃ with 1 La for Ba in 8 formula units, made neutral, in the lowest arrangement found, stress-free: what makes it neutral changes", "perovskite BaZrO₃ with 1 La for Ba and 1 M for Ba in 8 formula units, in the lowest arrangement found, stress-free: M changes", "perovskite BaZrO₃ with 1 M for Ba and 1 K for Ba in 8 formula units, in the lowest arrangement found, stress-free: M changes", "perovskite AZrO₃ with 1 La for A and 1 K for A in 8 formula units, in the lowest arrangement found, stress-free: A changes"], "method": "Plane-wave PAW DFT in VASP 6.6.1 (a patched build, r10), at 0 K and without spin, in a neutral periodic cell, Ba₆LaKZr₈O₂₄. It has a cutoff of 600 eV, mostly the GW potentials, a correction for Pulay stress, and 8 k-points, moved a quarter of a step off Γ. The learned potential PET-MAD relaxed all 3 distinct arrangements of the added and missing atoms. It then searched for distortions from 40 shaken starts, and PBEsol relaxed its lowest 3 minima and went on from the lowest. Each functional relaxed the atoms and the lattice itself, and went on downhill wherever a vibration at Γ was unstable, alone or with a strain, whose stiffness was taken from the learned potential. So only distortions with this cell's period were tried. Force constants are by central differences: along all 117 directions in PBEsol, and along the soft and polar ones (21 in r²SCAN+rVV10 and 24 in the LDA) in the others, with PBEsol's between the rest. Optical permittivities and Born charges are by perturbation theory, which VASP doesn't have for meta-GGAs. So each permittivity that is labelled r²SCAN+rVV10 has that functional's structure and forces, but PBEsol's optical part and Born charges on that structure. For fields of 1 MV/cm, the atoms are relaxed at fixed strain under the field's forces on their zero-field Born charges, with the symmetry that the field leaves. Gaps are on a finer mesh through Γ. A hybrid's is for the r²SCAN+rVV10 structure, as PBEsol's gap there plus the hybrid's change from it on a coarse mesh. The dielectric-dependent hybrid is PBE0 with its share of exact exchange set to 1 over PBEsol's mean optical permittivity there.", "definitions": "Permittivities are relative and at fixed strain, for one domain with classical ions at 0 K, and have no part from moving walls, hopping defects or carriers. a, b and c are the conventional axes of the ideal perovskite structure, as this cell deforms them. Where it shears them, values along a, b and c are along the three perpendicular directions that lie nearest to them. A mean is a third of the trace. A numerical range is for every force constant being 0.1 eV/Å² stiffer or softer, and a permittivity is given as over a value where a direction that carries a dipole is too flat to resolve. The permittivity between two fields is the change in electric displacement over the change in field, each applied to the relaxed cell. An axis's soft mode is the lowest transverse vibration that gives at least a tenth of the ions' permittivity along it, or else the one that gives most. Where several give about a tenth, a slight change in the forces can change which that is. A negative frequency is an imaginary one. A polar distortion is one that allows a polarisation which the ions on their ideal sites wouldn't, and may be only a dopant's off-centring. Shifts are from the nearest ideal sites, less the anions' mean shift. Their polarisation has no part from the electrons, and includes that of the atoms that move around a dopant or vacancy, which isn't ferroelectricity. Space groups hold within 0.012 Å, and coordinations are Hoppe's effective ones. A cell's framework is the bonds of the cations on Zr's sites, up to 1.3 times each one's mean length. The cell counts as its phase while it keeps most of the ideal framework's bonds, gains few others, and keeps roughly its shape, so it may be tilted, distorted, or rebuilt around a dopant.", "known_errors": ["Against measurements, where the first method is judged by marks that were set beforehand. In these checks alone, a cell with any polar distortion counts as having a 1/ε of 0, since none of the measured crystals is ferroelectric.", "1/ε of zirconates, hafnates, scandates and like perovskites at room temperature, in r²SCAN+rVV10, PBEsol and the LDA: 22 values are off by a mean 10%, 13% and 11%, or with signs −2.5%, −8% and −2.3% (mark 20%). That passes.", "1/ε between undoped oxides or their axes, in r²SCAN+rVV10, PBEsol and the LDA: 20 changes are off by 23%, 24% and 26% of their mean size (mark 50%); the sign is right in 20, 20 and 20 of 20 (mark 80%). That passes. Scored again afterwards, with each polar cell's own permittivity: 20 changes are off by 24%, 26% and 26% of their mean size; the sign is right in 20, 19 and 20 of 20.", "1/ε with doping or alloying, in rutile, perovskites and MgO, where Al in rutile has only a sign, in r²SCAN+rVV10, PBEsol and the LDA: 7 changes are off by 132%, 122% and 136% of their mean size (mark 50%); the sign is right in 8, 5 and 7 of 10 (mark 80%). That misses. Scored again afterwards, with each polar cell's own permittivity: 7 changes are off by 62%, 72% and 63% of their mean size; the sign is right in 8, 6 and 7 of 10.", "The permittivity in a field has no check against measurements for such oxides.", "Undoped oxides' soft modes at room temperature, in r²SCAN+rVV10, PBEsol and the LDA: 11 values are off by a mean 17%, 27% and 15%, or with signs −14%, −27% and −9% (mark 15%). That misses.", "Undoped oxides' lattice constants at room temperature, in r²SCAN+rVV10, PBEsol and the LDA: 12 values are off by a mean 0.2%, 0.3% and 1.2%, or with signs −0.2%, −0.3% and −1.2% (mark 0.5%). That passes.", "Undoped oxides' optical permittivity, which for the first method is PBEsol's on its structure, in r²SCAN+rVV10, PBEsol and the LDA: 7 values are off by a mean 15%, 16% and 15%, or with signs 15%, 16% and 15% (mark 10%). That misses.", "Undoped oxides' gaps, mostly optical ones, in HSE06, the dielectric-dependent hybrid, r²SCAN+rVV10, PBEsol and the LDA: 18 values are off by a mean 8%, 6%, 29%, 42% and 40%, or with signs −2.6%, 3.0%, −29%, −42% and −40% (mark 10%); 11 changes are off by 38%, 20%, 38%, 48% and 43% of their mean size (mark 50%); the sign is right in 10, 11, 10, 9 and 10 of 11 (mark 80%). That passes.", "A ferroelectric cell's permittivity is that of one frozen domain. So a dopant or strain that makes it more polar can lower it here, and yet raise it at room temperature, by bringing the Curie point nearer. No such permittivity has a check against measurements.", "A finer k-mesh moved a soft mode's force constant by up to 0.1 eV/Å² in rutile, anatase and SrTiO₃, which is about 3% of a permittivity of 100, and 30% of one of 1,000. Equivalent axes can differ by as much. Four cases were repeated whole on finer meshes, which moved their gaps by under 1%.", "In the first 63 repeats in Quantum ESPRESSO, with other potentials, PBEsol's 1/ε differed by a median 3%. Soft crystals differed more: KTaO₃'s permittivity was about 330 here and 2,500 there, and BaO's 109 and 75.", "A doped cell is one arrangement, and not an average over them. So the arrangement, and the cell's shape, can decide the sign of a change, and of a trend with the share.", "The learned potential slightly favours polar forms. Of the first 135 cells that were searched again from another seed, two ended lower, by 1 and 4 meV per formula unit. "], "doubts": ["Some of these results are doubtful; see the notes after them."], "static_permittivity_along_a_b_c": {"r²SCAN+rVV10": [47.1, 47.1, 52.7], "PBEsol": [53.8, 53.8, 53.0], "LDA": [44.3, 44.3, 43.9]}, "mean_static_permittivity": {"r²SCAN+rVV10": 49.0, "PBEsol": 53.5, "LDA": 44.2}, "optical_permittivity_along_a_b_c": {"PBEsol on the r²SCAN+rVV10 structure": [4.92, 4.92, 4.95], "PBEsol": [4.91, 4.91, 4.98], "LDA": [4.9, 4.9, 4.97]}, "along b (the most polarisable axis in PBEsol)": {"static_permittivity's_numerical_range": {"r²SCAN+rVV10": [45.4, 49.2], "PBEsol": [50.8, "no upper bound"], "LDA": [42.8, 46.3]}, "permittivity_between_fields_of_±1_MV_per_cm": {"r²SCAN+rVV10": 47.3, "PBEsol": 54.0, "LDA": 44.3}, "polarisation_gained_in_each_field_uC_per_cm2": {"r²SCAN+rVV10": [4.1, 4.1], "PBEsol": [4.69, 4.69], "LDA": [3.84, 3.84]}, "energy_stored_in_each_field_J_per_cm3": {"r²SCAN+rVV10": [2.05, 2.05], "PBEsol": [2.36, 2.36], "LDA": [1.93, 1.93]}}, "soft_mode_along_a_b_c_per_cm": {"r²SCAN+rVV10": [67, 67, 58], "PBEsol": [64, 64, 60], "LDA": [121, 121, 65]}, "its_share_of_the_ions'_permittivity": {"r²SCAN+rVV10": [0.18, 0.18, 0.31], "PBEsol": [0.14, 0.14, 0.2], "LDA": [0.23, 0.23, 0.13]}, "the_cell's_lowest_and_highest_optical_vibration_per_cm": {"PBEsol": [40, 786]}, "gap_eV": {"r²SCAN+rVV10": 3.88, "PBEsol": 3.36, "LDA": 3.39, "HSE06": 4.9, "dielectric-dependent hybrid": 5.22}, "dielectric-dependent_hybrid's_share_of_exact_exchange": 0.203, "space_group": {"r²SCAN+rVV10": "P-4m2", "PBEsol": "P-4m2", "LDA": "P-4m2"}, "a_b_c_A": {"r²SCAN+rVV10": [4.161, 4.161, 4.193], "PBEsol": [4.143, 4.143, 4.184], "LDA": [4.109, 4.109, 4.155]}, "angles_deg": {"r²SCAN+rVV10": [90.0, 90.0, 90.0], "PBEsol": [90.0, 90.0, 90.0], "LDA": [90.0, 90.0, 90.0]}, "volume_per_formula_unit_A3": {"r²SCAN+rVV10": 72.59, "PBEsol": 71.82, "LDA": 70.17}, "mean_polar_shift_of_Zr_along_a_b_c_A": {"r²SCAN+rVV10": [0.0, 0.0, 0.0], "PBEsol": [0.0, 0.0, 0.0], "LDA": [0.0, 0.0, 0.0]}, "mean_angle_at_the_anions_that_join_octahedra_deg": {"r²SCAN+rVV10": 168.5, "PBEsol": 167.0, "LDA": 166.2}, "what_explains_them_in_r²SCAN+rVV10": {"by_element": {"Ba": {"mean_bond_A": 2.914, "shortest_bond_A": 2.756, "coordination": 11.1, "largest_shift_A": 0.04, "mean_PBEsol_born_charge_along_a_b_c_e": [2.67, 2.67, 2.82]}, "K": {"mean_bond_A": 2.984, "shortest_bond_A": 2.812, "coordination": 10.7, "largest_shift_A": 0.0, "mean_PBEsol_born_charge_along_a_b_c_e": [1.22, 1.22, 1.28]}, "La": {"mean_bond_A": 2.74, "shortest_bond_A": 2.664, "coordination": 10.1, "largest_shift_A": 0.0, "mean_PBEsol_born_charge_along_a_b_c_e": [4.1, 4.1, 4.24]}, "Zr": {"mean_bond_A": 2.099, "shortest_bond_A": 2.084, "coordination": 6.0, "largest_shift_A": 0.02, "mean_PBEsol_born_charge_along_a_b_c_e": [6.08, 6.08, 5.98]}, "O": {"largest_shift_A": 0.36, "mean_PBEsol_born_charge_along_a_b_c_e": [-2.91, -2.91, -2.93]}}, "framework's_bonds": {"ideal": 48, "lost": 0, "new": 0}, "valence_edge": {"over_the_mean_potential_at_the_oxygen_cores_eV": 121.69, "elements'_shares": {"O": 0.98}}, "conduction_edge": {"over_the_mean_potential_at_the_oxygen_cores_eV": 125.57, "elements'_shares": {"Zr": 0.85, "O": 0.07, "Ba": 0.05}}}, "changes": {"from": "perovskite BaZrO₃, stress-free", "1000 over the mean static permittivity": {"r²SCAN+rVV10": -0.2, "PBEsol": 0.7, "LDA": 2.1, "methods_agree_on_the_sign": "too close to tell"}, "the permittivity between fields of ±1 MV/cm along the most polarisable axis": {"r²SCAN+rVV10": -1.1, "PBEsol": -2.2, "LDA": -5.5, "methods_agree_on_the_sign": "too close to tell"}, "the gap, in eV": {"r²SCAN+rVV10": 0.14, "PBEsol": 0.11, "LDA": 0.11, "HSE06": 0.15, "dielectric-dependent hybrid": 0.15, "methods_agree_on_the_sign": "yes"}}, "r²SCAN+rVV10_structure": {"cell_A": [[8.322, 0.0, 0.0], [0.0, 8.322, 0.0], [0.0, 0.0, 8.386]], "fractional_positions": {"Ba": "0.0000 0.0000 0.0033; 0.0000 0.0000 0.4955; 0.0000 0.5000 0.5000; 0.5000 0.0000 0.5000; 0.5000 0.5000 0.9967; 0.5000 0.5000 0.5045", "K": "0.0000 0.5000 0.0000", "La": "0.5000 0.0000 0.0000", "Zr": "0.2496 0.2503 0.2483; 0.2497 0.2504 0.7517; 0.2496 0.7497 0.2483; 0.2497 0.7496 0.7517; 0.7504 0.2503 0.2483; 0.7503 0.2504 0.7517; 0.7504 0.7497 0.2483; 0.7503 0.7496 0.7517", "O": "0.2692 0.2308 0.0000; 0.0000 0.2706 0.2462; 0.2238 0.0000 0.2533; 0.2501 0.2499 0.5000; 0.0000 0.2175 0.7509; 0.2921 0.0000 0.7585; 0.2692 0.7692 0.0000; 0.0000 0.7294 0.2462; 0.2825 0.5000 0.2491; 0.2501 0.7501 0.5000; 0.0000 0.7825 0.7509; 0.2294 0.5000 0.7538; 0.7308 0.2308 0.0000; 0.5000 0.2079 0.2415; 0.7762 0.0000 0.2533; 0.7499 0.2499 0.5000; 0.5000 0.2762 0.7467; 0.7079 0.0000 0.7585; 0.7308 0.7692 0.0000; 0.5000 0.7921 0.2415; 0.7175 0.5000 0.2491; 0.7499 0.7501 0.5000; 0.5000 0.7238 0.7467; 0.7706 0.5000 0.7538"}}, "notes_on_the_results": {"doubts": ["In PBEsol a vibration that carries a dipole is so soft that the static permittivity along b (the most polarisable axis in PBEsol) is uncertain by more than 20%."]}, "run_times": ["a search with the learned potential PET-MAD (40 atoms): 298 s on 16 vCPUs (AMD EPYC).", "PBEsol relaxation in VASP, 4 runs (40 atoms): 270 to 669 s each on 32 vCPUs (AMD EPYC, Intel Xeon).", "PBEsol forces on displaced atoms in VASP, 3 runs (40 atoms): 1,342 to 1,887 s each on 32 vCPUs (AMD EPYC).", "r²SCAN+rVV10 relaxation in VASP, 2 runs (40 atoms): 1,166 to 2,331 s each on 32 vCPUs (AMD EPYC).", "PBEsol permittivity and Born charges by perturbation theory in VASP, 2 runs (40 atoms): 2,468 to 3,494 s each on 32 vCPUs (AMD EPYC).", "r²SCAN+rVV10 forces on displaced atoms in VASP, 3 runs (40 atoms): 1,027 to 1,476 s each on 32 vCPUs (AMD EPYC).", "r²SCAN+rVV10 relaxation under constant forces in VASP (40 atoms): 2,206 s on 32 vCPUs (AMD EPYC).", "r²SCAN+rVV10 levels on a fine mesh in VASP (40 atoms): 844 s on 32 vCPUs (AMD EPYC).", "PBEsol relaxation under constant forces in VASP (40 atoms): 779 s on 32 vCPUs (AMD EPYC).", "PBEsol levels on a fine mesh in VASP, 2 runs (40 atoms): 708 to 740 s each on 32 vCPUs (AMD EPYC).", "LDA relaxation in VASP (40 atoms): 299 s on 32 vCPUs (AMD EPYC).", "LDA forces on displaced atoms in VASP, 2 runs (40 atoms): 445 to 1,342 s each on 32 vCPUs (AMD EPYC, Intel Xeon).", "LDA permittivity and Born charges by perturbation theory in VASP (40 atoms): 2,701 s on 32 vCPUs (AMD EPYC).", "LDA relaxation under constant forces in VASP (40 atoms): 597 s on 32 vCPUs (AMD EPYC).", "LDA levels on a fine mesh in VASP (40 atoms): 708 s on 32 vCPUs (Intel Xeon).", "HSE06 single point in VASP (40 atoms): 1,083 s on 32 vCPUs (AMD EPYC).", "dielectric-dependent hybrid single point in VASP (40 atoms): 1,205 s on 32 vCPUs (AMD EPYC)."]}